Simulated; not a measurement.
{"formula": "Mg6In5Sn", "space_group": "Immm", "property": "surface energy and work function", "of": {"face": "(1 0 0)", "termination": "Mg6In5Sn, with Mg6In5Sn at 2.29 Å beneath it as cut"}, "method": {"name": "r²SCAN on a slab", "program": "dft", "known_error": "In our r²SCAN tests, work functions were 0.2 eV too low on average and up to 0.7 (37 faces of 16 crystals), and five elements' mean surface energies within 21% of measurement; compounds' are untested."}, "notes": ["The surface stress is rough: in our test on one face of a metal, it went from 0.8 to 1.9 N/m with the mesh and the thickness.", "The cut breaks 16.7 Mg–In (3.16 to 3.17 Å), 10.0 Mg–Mg (3.23 to 3.24 Å), 6.7 In–In (3.21 to 3.22 Å), 3.3 In–Sn (3.27 Å) and 3.3 Mg–Sn (3.16 Å) bonds per nm², for the two new faces together.", "The slab is bare and stoichiometric. A learned potential (PET-OMat) chose its cut and starting positions, from which r²SCAN relaxed it. A reconstruction may have been missed, and no other thickness was tried.", "The values leave out spin–orbit coupling."], "values": {"surface_energy_J_per_m2": 0.6, "work_function_eV": 3.95, "tensile_surface_stress_averaged_over_directions_N_per_m": 1.6, "outer_atoms_move_out_from_slab_middle_A": {"In": 0.11, "Mg": 0.03, "Sn": 0.01}}, "structure": {"cell": {"a": 4.574, "b": 8.734, "c": 13.709}, "sites": [["Mg", "4g", 0, 0.2511, 0], ["Mg", "8l", 0, 0.2492, 0.3336], ["In", "2b", 0, 0.5, 0.5], ["In", "4i", 0, 0, 0.165], ["In", "4j", 0.5, 0, 0.3296], ["Sn", "2c", 0.5, 0.5, 0]], "relaxed_in": "r²SCAN", "starting_structure": "a calculated one from the Alexandria database", "slab": {"atoms": 60, "thickness_A": 11.4, "surface_cell": {"a": 8.73, "b": 13.71, "gamma": 90.0}}}, "ground_state": {"method": "r²SCAN", "program": "dft", "energy_above_hull_meV_per_atom": 31, "magnetic_order": "none"}, "run_times": {"this_property": ["The learned potential PET-OMat, first guess at the structure, which DFT may not use (12 atoms): 11 s on 4 vCPUs (AMD EPYC).", "The learned potential PET-OMat, screening and relaxations of candidate slabs, 3 runs (at most 112 atoms): from 29 s (1 face) to 4.0 min (15 faces) on 16 vCPUs (AMD EPYC), summing to 5.3 min.", "r²SCAN relaxation in a fixed cell, 5 runs (cell with vacuum): from 48 s (60 atoms, 15 k-points, 5 steps) to 3.1 min (60 atoms, 15 k-points, 4 steps) on 16 vCPUs, summing to 8.5 min.", "r²SCAN single point, 10 runs: from 46 s (60 atoms, 28 k-points, cell with vacuum) to 3.4 min (60 atoms, 35 k-points, cell with vacuum) on 16 vCPUs, summing to 16 min.", "Together these used 8.0 vCPU-hours.", "These runs were for 5 cuts of its faces together."]}}